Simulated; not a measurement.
{"formula": "MgZn4O5", "space_group": "P3m1", "property": "lattice thermal conductivity", "of": {"temperature_K": 600}, "method": {"name": "the phonons' Boltzmann equation with three-phonon, four-phonon and isotope scattering, and wave-like tunnelling between branches, on forces from r²SCAN", "program": "The DFT code, phono3py 4.13 and FourPhonon 1.3, with our own scripts for the force constants", "known_error": "In our test of r²SCAN near 300 K on 44 crystals that are bonded in three dimensions, it lay typically 13% above single crystals' measured values and 50% above polycrystals', and one in ten was off by a factor of 2."}, "notes": ["Mg and Zn are ordered here on sites with like surroundings, over which a real sample may mix them at random. The conductivity is the ordered model's. Scattering by disorder is left out, so the disordered alloy's may be several times lower, above all where it mixes unlike masses.", "The conductivity is a mean over directions, for the perfect lattice as it is at 0 K, whether or not that survives to this temperature.", "The force constants were fitted to the forces in 70 randomly displaced supercells, with Born charges found by perturbation theory with r²SCAN.", "The strongest bonds set the cubic forces' share, which says little of a loosely held atom.", "The carriers' medians are weighted by the heat that each mode carries, and that of the free path needn't be the product of the other two. These medians follow whichever modes still carry the heat, so more scattering can raise them.", "Branches are counted from the lowest at each wavevector.", "The phonons' mesh has 363 wavevectors, and a listed mode's share of the heat is that of all its equivalent wavevectors together. The modes nearest Γ also stand for the longer waves that the mesh misses, so their shares, and those of the lowest frequencies, depend on the mesh. The four-phonon rates are sampled at random, so the lifetime and share of a mode that is scattered mostly that way can be far off.", "Tunnelling between branches is in the conductivity, and is left out of the shares of the heat and of the medians.", "The grains' walls are taken to scatter every phonon. The values by axis within one grain have the bulk crystal's tunnelling.", "This cell is nearly made up of copies of a smaller one, whose branches it folds together, so tunnelling's share isn't settled. In our test, on structures that a learned potential relaxed and with its forces, practically pure MgO, Si and AlN in cells of 16 to 64 atoms got 11 to 25% less conductivity than in their own cells, and up to 22% of it counted as tunnelling, against under 1%.", "An element's sites are numbered in the order in which the structure lists them.", "Wavevectors q are in the reciprocal axes of the conventional cell.", "The remaining notes are on the crystal's structure and ground state.", "The gap of an oxide of Zn, Cd, In or tetravalent Sn in r²SCAN is often half the real one."], "values": {"conductivity_W_per_m_K": 13, "conductivity_by_axis_W_per_m_K": {"a": 16, "b": 16, "c": 8.5}, "isotopically_pure_conductivity_W_per_m_K": 14, "conductivity_in_100_nm_grains_W_per_m_K": 9.2, "conductivity_by_axis_within_one_100_nm_grain_W_per_m_K": {"a": 11, "b": 11, "c": 5.1}, "frequency_below_which_heat_is_carried_in_100_nm_grains_cm-1": {"50%": 108, "90%": 259}, "percent_of_heat_by_the_lowest_three_branches_in_100_nm_grains": 18, "lattice_thermal_diffusivity_mm2_per_s": 4.0, "isochoric_heat_capacity_MJ_per_m3_K": 3.28, "heat_carriers": {"median_free_path_nm": 29, "median_speed_km_per_s": 2.8, "median_lifetime_ps": 12, "percent_of_heat_capacity_that_carries_half_the_heat": 2.4}, "frequency_below_which_heat_is_carried_cm-1": {"50%": 84, "90%": 226}, "percent_of_heat_by_frequency_cm-1": {"0 to 50": 19, "50 to 100": 41, "100 to 150": 17, "150 to 200": 9, "200 to 250": 6, "250 to 300": 3, "over 300": 4}, "percent_of_heat_by_branch": {"1": 8, "2": 10, "3": 5, "4": 6, "5": 7, "6": 4, "7 to 60": 59}, "modes_that_carry_the_most_heat": [{"branch": 7, "at": "q = (1/11, 0, 0)", "equivalent_wavevectors": 6, "frequency_cm-1": 67, "speed_km_per_s": 5.8, "lifetime_ps": 31, "percent_of_heat": 5.7}, {"branch": 5, "at": "q = (0, 0, 1/3)", "equivalent_wavevectors": 2, "frequency_cm-1": 29, "speed_km_per_s": 6.6, "lifetime_ps": 140, "percent_of_heat": 3.1}, {"branch": 8, "at": "q = (0, 1/11, 1/3)", "equivalent_wavevectors": 6, "frequency_cm-1": 72, "speed_km_per_s": 5.1, "lifetime_ps": 20, "percent_of_heat": 2.5}, {"branch": 8, "at": "q = (1/11, 0, 1/3)", "equivalent_wavevectors": 6, "frequency_cm-1": 72, "speed_km_per_s": 5.1, "lifetime_ps": 20, "percent_of_heat": 2.4}, {"branch": 1, "at": "q = (1/11, 0, 0)", "equivalent_wavevectors": 6, "frequency_cm-1": 30, "speed_km_per_s": 2.6, "lifetime_ps": 60, "percent_of_heat": 2.2}, {"branch": 2, "at": "q = (1/11, 0, 0)", "equivalent_wavevectors": 6, "frequency_cm-1": 32, "speed_km_per_s": 2.9, "lifetime_ps": 40, "percent_of_heat": 1.8}, {"branch": 2, "at": "q = (0, 1/11, 1/3)", "equivalent_wavevectors": 6, "frequency_cm-1": 32, "speed_km_per_s": 2.5, "lifetime_ps": 57, "percent_of_heat": 1.7}, {"branch": 2, "at": "q = (1/11, 0, 1/3)", "equivalent_wavevectors": 6, "frequency_cm-1": 32, "speed_km_per_s": 2.5, "lifetime_ps": 57, "percent_of_heat": 1.6}], "heat_capacity_weighted_anharmonic_linewidth_percent_of_frequency": 2.1, "cubic_forces_at_classical_thermal_displacements_percent_of_harmonic": 30, "four_phonon_percent_of_heat_carrying_phonons_scattering": 19, "tunnelling_percent_of_conductivity": null}, "structure": {"cell": {"a": 3.245, "c": 25.895}, "sites": [["Mg", "1a", 0, 0, 0], ["Mg", "1a", 0, 0, 0.1993], ["Zn", "1a", 0, 0, 0.3981], ["Zn", "1a", 0, 0, 0.5985], ["Zn", "1a", 0, 0, 0.799], ["Zn", "1b", "1/3", "2/3", 0.0984], ["Zn", "1b", "1/3", "2/3", 0.2978], ["Zn", "1b", "1/3", "2/3", 0.4983], ["Zn", "1b", "1/3", "2/3", 0.6988], ["Zn", "1b", "1/3", "2/3", 0.8992], ["O", "1a", 0, 0, 0.1229], ["O", "1a", 0, 0, 0.3215], ["O", "1a", 0, 0, 0.522], ["O", "1a", 0, 0, 0.7224], ["O", "1a", 0, 0, 0.9235], ["O", "1b", "1/3", "2/3", 0.0221], ["O", "1b", "1/3", "2/3", 0.2214], ["O", "1b", "1/3", "2/3", 0.4218], ["O", "1b", "1/3", "2/3", 0.6222], ["O", "1b", "1/3", "2/3", 0.8227]], "relaxed_in": "r²SCAN", "starting_structure": "a calculated one from the Materials Project"}, "ground_state": {"method": "r²SCAN", "program": "dft", "energy_above_hull_meV_per_atom": 22, "magnetic_order": "none"}, "notes_on_the_results": {"notes": ["The conductivity would be 24% higher without four-phonon scattering, and 3% lower in the relaxation-time approximation.", "Our own correction for the longest sound waves, which phono3py's mesh samples poorly, gives 7% of the conductivity.", "Tunnelling isn't calculated again for the mean values without four-phonon scattering, with one isotope of each element and in grains, but is held at 0.57 W/(m K).", "By the fitted force constants, the lowest optical mode at Γ is 35 cm⁻¹, moving the atoms mostly perpendicular to c, with 77% of its kinetic energy on Zn (18% on Zn3 and 17% on Zn1) and 20% on O; and the lowest mode of the waves that double the cell, at A, is 18 cm⁻¹, moving the atoms mostly perpendicular to c, with 79% of its kinetic energy on Zn (17% on Zn2 and 16% on Zn6) and 20% on O. Under 40 cm⁻¹ the fit can be off by tens of cm⁻¹, and can hide a weak instability.", "A separate calculation of its harmonic spectrum, by frozen waves, found no imaginary mode at its own wavevectors."]}, "run_times": {"this_property": ["Drawing of randomly displaced supercells: 2 s on 4 vCPUs (AMD EPYC).", "r²SCAN single point, 74 runs: from 10 s (60 atoms, 9 k-points) to 42 s (100 atoms, 10 k-points) on 16 vCPUs (AMD EPYC), summing to 26 min.", "r²SCAN DFPT permittivity and Born charges with their ground state (20 atoms, 144 k-points, further k-points of its own for the field's response): 56 s on 16 vCPUs (AMD EPYC).", "phono3py and FourPhonon, phonon Boltzmann transport with three-phonon scattering and randomly sampled four-phonon processes, after a fit of force constants to given forces (20 atoms, 363 three-phonon q-points): 7.3 min on 16 vCPUs (AMD EPYC).", "Together these used 9.2 vCPU-hours."]}}